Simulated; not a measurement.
{"formula": "Cu2P2O7", "space_group": "C2/c", "property": "phonon spectrum", "method": {"name": "harmonic phonons by finite displacements in r²SCAN", "program": "The DFT code for the forces and phonopy 4.13 for the interpolation, with our own scripts for the force constants and sums", "known_error": "In our tests of r²SCAN on magnetic insulators, mostly with a U, the highest optical frequency at Γ, without any longitudinal shift, was typically 1% from the measured one and at worst 35% (17 crystals), and the entropy, which lacks the spins' part, up to 22% too low (4)."}, "notes": ["The force constants are from frozen waves at 6 distinct wavevectors, on a superlattice that is at least 10 Å across.", "The LO–TO splitting is from Born charges and ε∞ found by perturbation theory with PBEsol+U, on the crystal as relaxed in PBEsol+U, with a U of 7 eV on Cu, so the longitudinal modes and the highest frequency are less sure than the rest.", "The optical frequencies at Γ are without the shift of the longitudinal modes.", "The sums over the modes are given whether or not the crystal survives to each temperature, and leave out anharmonicity, thermal expansion and the spins' part.", "An instability between the calculated wavevectors could be missed, as could a weak one to a uniform strain.", "The Debye temperature is that of a Debye spectrum with the same mean frequency, and can lie far from the usual one, which rests on the sound waves.", "Wavevectors q are in the reciprocal axes of the conventional cell. After ≡ comes the shortest equivalent one.", "The remaining notes are on the crystal's structure and ground state.", "r²SCAN can choose the wrong magnetic order, or give one to a crystal that really has none."], "caution": "Some of these results are doubtful; see the notes after them.", "values": {"has_imaginary_modes": false, "highest_frequency_cm-1": 1248, "optical_frequencies_at_gamma_cm-1": [73, 89, 102, 107, 109, 111, 122, 133, 139, 157, 159, 165, 195, 206, 211, 211, 219, 263, 265, 276, 295, 297, 315, 323, 341, 341, 350, 351, 378, 378, 389, 411, 412, 416, 418, 473, 476, 507, 509, 526, 533, 536, 554, 580, 602, 602, 615, 715, 721, 923, 953, 976, 1017, 1022, 1060, 1061, 1064, 1068, 1127, 1145, 1160, 1164, 1190], "highest_longitudinal_frequency_at_gamma_cm-1": 1248, "frequencies_at_zone_boundary_cm-1": {"q = (1/2, 1/2, 1/2)": [52, 83, 89, 98, 102, 105, 113, 119, 124, 127, 139, 156, 164, 172, 175, 176, 180, 184, 193, 195, 255, 259, 285, 287, 307, 317, 335, 337, 350, 351, 367, 368, 384, 391, 396, 401, 424, 435, 461, 462, 496, 505, 535, 537, 566, 575, 593, 596, 612, 618, 716, 718, 937, 943, 1002, 1012, 1048, 1058, 1059, 1071, 1074, 1091, 1152, 1160, 1199, 1213], "q = (0, 0, 1/2)": [56, 56, 78, 78, 87, 87, 122, 122, 128, 128, 142, 142, 146, 146, 168, 168, 189, 189, 219, 219, 256, 256, 298, 298, 332, 332, 337, 337, 342, 342, 372, 372, 378, 378, 403, 403, 417, 417, 476, 476, 512, 512, 532, 532, 542, 542, 595, 595, 606, 606, 718, 718, 939, 939, 999, 999, 1058, 1058, 1066, 1066, 1125, 1125, 1151, 1151, 1192, 1192], "q = (1, 0, 0) ≡ (0, 1, 0)": [61, 68, 83, 86, 97, 107, 109, 112, 115, 127, 139, 149, 153, 155, 165, 185, 193, 201, 214, 215, 259, 261, 268, 284, 309, 311, 313, 330, 354, 360, 360, 378, 387, 395, 409, 417, 421, 432, 449, 464, 499, 503, 515, 533, 550, 553, 587, 589, 597, 637, 727, 730, 929, 977, 978, 1029, 1031, 1041, 1068, 1070, 1079, 1084, 1140, 1174, 1181, 1215], "q = (1/2, 1/2, 0)": [63, 67, 92, 93, 105, 109, 110, 117, 125, 130, 134, 136, 143, 166, 172, 193, 201, 203, 219, 229, 248, 255, 268, 283, 301, 305, 327, 333, 344, 359, 371, 375, 387, 389, 397, 403, 422, 424, 462, 463, 511, 511, 513, 543, 558, 579, 594, 600, 611, 614, 712, 721, 928, 967, 996, 1023, 1036, 1051, 1067, 1077, 1078, 1081, 1151, 1159, 1194, 1218], "q = (1, 0, 1/2) ≡ (0, 1, 1/2)": [76, 76, 88, 88, 98, 98, 112, 112, 122, 122, 139, 139, 164, 164, 172, 172, 193, 193, 223, 223, 244, 244, 294, 294, 311, 311, 322, 322, 350, 350, 371, 371, 386, 386, 404, 404, 428, 428, 462, 462, 502, 502, 524, 524, 550, 550, 587, 587, 619, 619, 729, 729, 946, 946, 1016, 1016, 1032, 1032, 1067, 1067, 1087, 1087, 1151, 1151, 1204, 1204]}, "dispersion_cm-1": {"(ζ, 0, 0)": {"ζ = 0": [0, 0, 0, 73, 89, 103, 107, 109, 111, 123, 133, 139, 157, 160, 170, 195, 206, 211, 211, 219, 263, 265, 276, 295, 297, 323, 326, 341, 341, 350, 351, 378, 378, 389, 412, 413, 416, 418, 473, 476, 507, 509, 526, 533, 554, 580, 593, 602, 602, 615, 715, 721, 953, 976, 981, 1017, 1024, 1060, 1064, 1068, 1106, 1127, 1145, 1160, 1181, 1190], "ζ = 1/2*": [51, 78, 85, 89, 97, 100, 110, 122, 126, 129, 132, 153, 156, 157, 170, 180, 181, 183, 218, 219, 248, 252, 281, 289, 320, 324, 324, 339, 346, 354, 357, 380, 383, 389, 400, 403, 415, 429, 463, 464, 508, 509, 513, 541, 561, 586, 592, 597, 607, 612, 717, 720, 928, 969, 1009, 1017, 1034, 1044, 1067, 1070, 1098, 1114, 1149, 1156, 1187, 1195], "ζ = 1": [61, 68, 83, 86, 97, 107, 109, 112, 115, 127, 139, 149, 153, 155, 165, 185, 193, 201, 214, 215, 259, 261, 268, 284, 309, 311, 313, 330, 354, 360, 360, 378, 387, 395, 409, 417, 421, 432, 449, 464, 499, 503, 515, 533, 550, 553, 587, 589, 597, 637, 727, 730, 929, 977, 978, 1029, 1031, 1041, 1068, 1070, 1079, 1084, 1140, 1174, 1181, 1215]}, "(0, ζ, 0)": {"ζ = 0": [0, 0, 0, 73, 90, 102, 107, 109, 111, 123, 133, 139, 157, 159, 165, 195, 211, 211, 219, 224, 264, 265, 276, 295, 297, 315, 323, 341, 342, 350, 351, 378, 381, 389, 411, 412, 416, 441, 473, 476, 508, 509, 526, 533, 536, 554, 580, 602, 615, 623, 715, 723, 923, 953, 976, 1017, 1022, 1061, 1064, 1068, 1070, 1127, 1145, 1164, 1190, 1248], "ζ = 1/2*": [31, 64, 86, 86, 97, 107, 110, 118, 125, 130, 149, 149, 167, 171, 177, 180, 183, 187, 193, 197, 254, 264, 287, 293, 298, 322, 327, 338, 344, 356, 357, 374, 385, 393, 397, 417, 424, 431, 463, 469, 499, 502, 521, 534, 542, 556, 585, 603, 604, 629, 722, 726, 926, 965, 976, 1021, 1025, 1064, 1066, 1066, 1079, 1081, 1153, 1159, 1193, 1235], "ζ = 1": [61, 68, 83, 86, 97, 107, 109, 112, 115, 127, 139, 149, 153, 155, 165, 185, 193, 201, 214, 215, 259, 261, 268, 284, 309, 311, 313, 330, 354, 360, 360, 378, 387, 395, 409, 417, 421, 432, 449, 464, 499, 503, 515, 533, 550, 553, 587, 589, 597, 637, 727, 730, 929, 977, 978, 1029, 1031, 1041, 1068, 1070, 1079, 1084, 1140, 1174, 1181, 1215]}, "(0, 0, ζ)": {"ζ = 0": [0, 0, 0, 73, 89, 107, 109, 111, 115, 123, 133, 139, 157, 159, 169, 195, 206, 211, 211, 219, 263, 265, 277, 295, 297, 323, 341, 341, 350, 351, 353, 378, 378, 391, 412, 412, 416, 418, 473, 476, 507, 516, 526, 533, 536, 554, 580, 602, 602, 615, 715, 721, 929, 953, 976, 1017, 1058, 1060, 1064, 1068, 1123, 1127, 1145, 1160, 1190, 1193], "ζ = 1/4*": [29, 43, 70, 79, 79, 94, 103, 118, 124, 130, 133, 137, 148, 165, 166, 186, 197, 199, 213, 233, 238, 270, 282, 301, 314, 325, 339, 341, 347, 350, 359, 376, 380, 386, 405, 410, 414, 418, 474, 476, 508, 516, 527, 534, 537, 550, 585, 601, 603, 612, 716, 721, 932, 948, 984, 1012, 1058, 1059, 1065, 1068, 1124, 1126, 1146, 1157, 1191, 1193], "ζ = 1/2": [56, 56, 78, 78, 87, 87, 122, 122, 128, 128, 142, 142, 146, 146, 168, 168, 189, 189, 219, 219, 256, 256, 298, 298, 332, 332, 337, 337, 342, 342, 372, 372, 378, 378, 403, 403, 417, 417, 476, 476, 512, 512, 532, 532, 542, 542, 595, 595, 606, 606, 718, 718, 939, 939, 999, 999, 1058, 1058, 1066, 1066, 1125, 1125, 1151, 1151, 1192, 1192]}}, "density_of_states": {"bin_width_cm-1": 100, "percent_of_modes": [7, 19, 11, 16, 8, 12, 3, 3, 0, 4, 10, 5, 1]}, "mean_frequency_cm-1": 484, "mean_frequency_by_element_cm-1": {"Cu": 201, "P": 637, "O": 522}, "debye_temperature_of_the_mean_frequency_K": 929, "widest_gap_cm-1": 193, "branch_groups": [{"branches": 38, "range_cm-1": [0, 441], "kinetic_energy_percent": {"O": 59, "Cu": 30, "P": 11}}, {"branches": 2, "range_cm-1": [449, 476], "kinetic_energy_percent": {"O": 92}}, {"branches": 10, "range_cm-1": [496, 637], "kinetic_energy_percent": {"O": 70, "P": 26}}, {"branches": 2, "range_cm-1": [711, 730], "kinetic_energy_percent": {"P": 60, "O": 39}}, {"branches": 14, "range_cm-1": [923, 1248], "kinetic_energy_percent": {"O": 72, "P": 28}}], "zero_point_energy_meV_per_atom": 90.1, "vibrational_free_energy_meV_per_atom": {"50 K": 90, "100 K": 88, "200 K": 80, "298 K": 66, "600 K": -11, "1000 K": -163}, "vibrational_entropy_J_per_K_mol_atoms": {"50 K": 1.3, "100 K": 4.6, "200 K": 11.3, "298 K": 17.2, "600 K": 30.6, "1000 K": 42.2}, "isochoric_heat_capacity_J_per_K_mol_atoms": {"50 K": 2.8, "100 K": 6.9, "200 K": 12.8, "298 K": 16.4, "600 K": 21.6, "1000 K": 23.5}, "isochoric_specific_heat_at_298_K_J_per_g_K": 0.6, "mean_on_site_force_constant_N_per_m": {"Cu": 205, "P": 981, "O": 367}, "rms_displacement_along_one_axis_at_298_K_Å": null, "rms_displacement_along_one_axis_at_0_K_Å": null, "rms_displacement_by_axis_at_298_K_Å": null}, "structure": {"cell": {"a": 7.034, "b": 8.111, "c": 9.225, "beta": 110.72}, "sites": [["Cu", "8f", 0.0244, 0.1867, 0.4915], ["P", "8f", 0.1925, 0.4887, 0.7067], ["O", "4e", 0, 0.5599, 0.25], ["O", "8f", 0.1277, 0.0009, 0.137], ["O", "8f", 0.164, 0.3509, 0.121], ["O", "8f", 0.2229, 0.3432, 0.6134]], "relaxed_in": "r²SCAN", "starting_structure": "a measured one from the Crystallography Open Database"}, "ground_state": {"method": "r²SCAN", "program": "dft", "energy_above_hull_meV_per_atom": 0, "magnetic_order": "antiferromagnetic"}, "notes_on_the_results": {"notes": ["No mode is imaginary at the wavevectors that were calculated. Between them the interpolation dips to 4i cm⁻¹ in a few modes, which is probably its own error.", "The zone's boundary is listed only where a wave doubles the cell. The softest mode there has 52% of its kinetic energy on O and 42% on Cu. O moves furthest.", "The displacements are unsettled and may be far off, and the sums at 50 to 200 K are less sure than the rest, since they rest on the longest waves, which the interpolation makes too soft.", "The forces are those of its calculated antiferromagnetic order at 0 K.", "The dispersion's lines are in the reciprocal axes of the conventional cell, and run from Γ up to the wave that doubles the primitive cell. A point with * is interpolated, which is least sure for the lowest branches, and can make a real mode imaginary. At ζ = 0 the longitudinal modes have their shift for that direction. Here the interpolation may well make the lowest modes too soft.", "The remaining notes are on the crystal's structure and ground state.", "Without a U, the gap in r²SCAN of a compound with moments on an open d shell can be several times too narrow."]}, "run_times": {"this_property": ["r²SCAN single point, 152 runs (spin-polarised): from 32 s (44 atoms, 48 k-points) to 3.1 min (88 atoms, 24 k-points) on 16 vCPUs, summing to 2.9 h.", "PBEsol+U single point, 3 runs (44 atoms, spin-polarised): from 11 s (24 k-points) to 31 s (80 k-points) on 16 vCPUs (AMD EPYC), summing to 57 s.", "PBEsol+U search for the lowest filling of the orbitals (44 atoms, 6 k-points, spin-polarised, light settings): 69 s on 4 vCPUs (AMD EPYC).", "PBEsol+U relaxation (44 atoms, 24 k-points, spin-polarised, 8 steps): 33 s on 16 vCPUs (AMD EPYC).", "PBEsol+U single point with band energies, 2 runs (44 atoms, 80 k-points, spin-polarised): 56 s (bands at 61 k-points) and 71 s (bands at 74 k-points) on 16 vCPUs (AMD EPYC).", "PBEsol+U DFPT permittivity and Born charges with their ground state (44 atoms, 30 k-points, 48-point k-mesh for the field's response in a reduced basis, spin-polarised): 13 min on 16 vCPUs (AMD EPYC).", "phonopy, phonon spectrum and thermal properties from given force constants (22 atoms): 8 s on 4 vCPUs (AMD EPYC).", "phonopy, phonon density of states from given force constants (22 atoms): 3 s on 4 vCPUs (AMD EPYC).", "phonopy, phonon dispersion from given force constants (22 atoms): 2 s on 4 vCPUs (AMD EPYC).", "Together these used 51 vCPU-hours."]}}